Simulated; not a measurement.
{"formula": "InAs", "space_group": "F-43m", "property": "a dopant's or impurity's charge states, levels and formation energy", "of": {"defect": "Bi on In's site"}, "series": ["Guests on In's site in InAs (F-43m)", "Bi on In's site in different crystals"], "results": {"r²SCAN+rVV10": {"method": {"name": "r²SCAN+rVV10 supercell at one k-point, searched from several starting structures in PBEsol, corrected for its size, and set against HSE06's band edges, with the energies of the states that are stable or nearly so from a larger supercell of 128 atoms at four k-points", "program": "VASP 6.6.1 for the supercells and the alignment of the band edges, and our DFT code for the host's permittivities, gap in HSE06 and competing phases, with our own scripts for the search, the relaxations and the size correction", "known_error": "As it's run here, against 16 measured levels of s and p elements on a site (12 in Si or Ge), this method was 0.09 eV off on average, or 7% of the gap (34% at worst), where guessing mid-gap is 31% off. That passed our mark. It gave no value for 2 more. For impurities of all sorts it missed our pass mark in Ge, since it lacked over a fifth of the levels and it often mistook the change from one guest to another: 29 levels were 24% of the gap off on average, and mostly too high. The tests of the method as it's run here weren't blind: the calculation, and our rules for which values count, were refined after results on those cases had been seen, though nothing was fitted to them. Formation energies were checked only for 8 interstitial 3d metals in Si, and were 0.43 eV (16%) from measured ones on average, and mostly too low.", "formation_energies": "They are VASP's, all lowered by 0.02 eV, which is our DFT code's difference from it on single points at a charge of +1, each with its own elements. That is because VASP's PAW files here are lighter."}, "values": {"host_band_gap_in_HSE06_eV": 0.43, "stable_charges": [2, 1, 0], "further_charges_may_be_stable": true, "transition_levels": [{"charges": "+2/+1", "above_valence_band_eV": 0.06, "below_conduction_band_eV": 0.37}, {"charges": "+1/0", "above_valence_band_eV": null, "below_conduction_band_eV": null}], "formation_energy_with_fermi_level_at_valence_band_top_eV": {"+2": 0.6, "+1": 0.66, "0": null}, "formation_energy_with_fermi_level_in_mid_gap_eV": 0.87, "growth_for_these_energies": {"favours_the_defect": "most", "chemical_potentials_from_elements_at_0_K_eV": {"Bi": 0.0, "In": -0.64}, "in_equilibrium_with": ["solid BiAs (structure by analogy)"]}, "unpaired_electrons": {"+2": 0, "+1": 1}}, "bader_charges": {"method": "Bader's partition of r²SCAN+rVV10's density in our DFT code, on VASP's structures and spins, in units of e. They are usually much smaller than formal charges.", "by_the_cell's_charge": {"+2": {"guest": 0.63, "atom_that_it_replaces": 0.84, "nearest_neighbours": [{"element": "As", "count": 4, "mean_charge": -0.65, "in_the_perfect_crystal": -0.84}]}, "+1": {"guest": 0.67, "atom_that_it_replaces": 0.84, "nearest_neighbours": [{"element": "As", "count": 4, "mean_charge": -0.73, "in_the_perfect_crystal": -0.84}]}}}, "second_code": {"method": "Our DFT code repeated the stable states in r²SCAN+rVV10 as single points on VASP's structures and spins, with its own PAW files and its own energies of the elements. It then searched each for a lower electronic state, with the spin free and the atoms held. The structures, the band edges, any change in a larger supercell and any hydrogen-like estimate are taken from the first calculation, so those aren't checked.", "levels_above_valence_band": {"(+2/+1)": {"VASP_eV": 0.06, "dft_eV": 0.07, "difference_as_percent_of_the_gap": 3.5}}, "formation_energy_from_the_elements_in_mid_gap": {"VASP_eV": 1.53, "dft_eV": 1.51, "difference_as_percent": -1.2}, "search_by_charge": {"+2": "It found no state more than 0.05 eV lower.", "+1": "It found no state more than 0.05 eV lower."}}}, "HSE06": {"method": {"name": "HSE06 supercell at one k-point, with the atoms relaxed from where r²SCAN+rVV10 left them after a search in PBEsol, and corrected for its size, with r²SCAN+rVV10's changes of energy in a larger supercell of 128 atoms at four k-points", "program": "Our DFT code, after the semilocal runs in VASP 6.6.1, with our own scripts for the search, the relaxations and the size correction", "known_error": "As it's run here, against 18 measured levels of s and p elements on a site (13 in Si or Ge), this method was 0.08 eV off on average, or 9% of the gap (36% at worst), and mostly too high, where guessing mid-gap is 32% off. That passed our mark. For impurities of all sorts it missed our pass mark in Ge, since it lacked over a fifth of the levels and it often mistook the change from one guest to another: 30 levels were 24% of the gap off on average, and mostly too high. The tests of the method as it's run here weren't blind: the calculation, and our rules for which values count, were refined after results on those cases had been seen, though nothing was fitted to them."}, "values": {"host_band_gap_eV": 0.43, "stable_charges": [2, 1, 0], "further_charges_may_be_stable": true, "transition_levels": [{"charges": "+2/+1", "above_valence_band_eV": 0.17, "below_conduction_band_eV": 0.26}, {"charges": "+1/0", "above_valence_band_eV": null, "below_conduction_band_eV": null}], "capture_of_a_carrier": {"check_of_the_relaxation_energy": {"method": "r²SCAN+rVV10 in VASP, on its own structures, corrected for each cell's size", "in_the_first_supercell_at_one_k_point_eV": 0.14, "in_128_atoms_with_four_k_points_eV": 0.12}, "charge_before": 2, "captures": "electron", "zero_phonon_line_eV": 0.26, "relaxation_energy_eV": 0.15, "mean_phonon_energy_meV": 22, "huang_rhys_factor": 6.8, "classical_barrier_to_nonradiative_capture_eV": 0.02, "emission_peak_if_radiative_eV": null, "emission_width_at_300_K_eV": null}}}, "DD-RSH-CAM": {"method": {"name": "DD-RSH-CAM supercell at one k-point, with the atoms relaxed from where r²SCAN+rVV10 left them after a search in PBEsol, and corrected for its size, with r²SCAN+rVV10's changes of energy in a larger supercell of 128 atoms at four k-points", "program": "Our DFT code, after the semilocal runs in VASP 6.6.1, with our own scripts for the search, the relaxations and the size correction", "known_error": "As it's run here, against 16 measured levels of s and p elements on a site (13 in Si or Ge), this method was 0.10 eV off on average, or 10% of the gap (42% at worst), and mostly too high, where guessing mid-gap is 31% off. That passed our mark. It gave no value for 2 more. For impurities of all sorts it missed our pass mark in Ge, since it lacked over a fifth of the levels and it often mistook the change from one guest to another: 30 levels were 23% of the gap off on average, and mostly too high. The tests of the method as it's run here weren't blind: the calculation, and our rules for which values count, were refined after results on those cases had been seen, though nothing was fitted to them."}, "values": {"host_band_gap_eV": 0.53, "stable_charges": [2, 1, 0], "further_charges_may_be_stable": true, "transition_levels": [{"charges": "+2/+1", "above_valence_band_eV": 0.21, "below_conduction_band_eV": 0.32}, {"charges": "+1/0", "above_valence_band_eV": null, "below_conduction_band_eV": null}], "capture_of_a_carrier": {"check_of_the_relaxation_energy": {"method": "r²SCAN+rVV10 in VASP, on its own structures, corrected for each cell's size", "in_the_first_supercell_at_one_k_point_eV": 0.14, "in_128_atoms_with_four_k_points_eV": 0.12}, "charge_before": 2, "captures": "electron", "zero_phonon_line_eV": 0.32, "relaxation_energy_eV": 0.15, "mean_phonon_energy_meV": 22, "huang_rhys_factor": 6.9, "classical_barrier_to_nonradiative_capture_eV": 0.05, "emission_peak_if_radiative_eV": null, "emission_width_at_300_K_eV": null}}}}, "agreement": "The functionals r²SCAN+rVV10, HSE06 and DD-RSH-CAM agree that this defect can turn positive (a donor level), and that it is stable at a charge of +2, +1 and 0. A level counts here however deep it is, and needn't dope the crystal. Further charges may be stable in each. The one level that can be compared is (+2/+1): r²SCAN+rVV10, HSE06 and DD-RSH-CAM put it 14%, 40% and 40% of the way up their gaps, and differ by 26% of the gap. Levels that aren't settled in r²SCAN+rVV10, HSE06 and DD-RSH-CAM are left out of this comparison, and may differ more. These results aren't independent: the hybrids start from r²SCAN+rVV10's structures and spins, or from each other's, and try no other charge, and r²SCAN+rVV10 takes HSE06's band edges.", "formation_energy_from_the_elements_in_mid_gap": {"about": "The guest comes from its element at 0 K, and any atom that it replaces returns to its own, so no compound limits their chemical potentials. The Fermi level is in the middle of HSE06's gap, and each method has its own lowest charge there. The elements have r²SCAN's structures and magnetic orders in each method, but for weak moments and moves worth under 0.05 eV, and any change that r²SCAN found in a larger supercell is added in each. Unless it's noted otherwise, the r²SCAN and rev-vdW-DF2 values are VASP's, shifted by our DFT code's difference from it on single points in r²SCAN. The HSE06 value comes from the same code and supercells as its levels, with no dispersion forces. The rev-vdW-DF2 value comes from single points in VASP on r²SCAN's structures and spins, at each charge within 0.5 eV of the lowest in r²SCAN. HSE06's and rev-vdW-DF2's formation energies haven't been checked against measurements.", "r²SCAN+rVV10": {"program": "VASP, shifted towards our DFT code", "charge": 1, "energy_eV": 1.51}, "HSE06": {"no_value": "It isn't settled in this method."}, "rev-vdW-DF2": {"program": "VASP, shifted towards our DFT code", "charge": 1, "energy_eV": 1.26}, "agreement": {"on_the_sign": "they agree", "spread_eV": 0.25, "spread_as_percent_of_the_mean_size": 18}}, "explaining_quantities": {"about": "These are for the first supercell, and the charges that came out stable, except those whose energy is only an estimate. Each functional relaxes from the last one's structure, and stops once it's predicted to gain under 8 meV more (16 in r²SCAN, after its first step), so distances may be a few hundredths of an Å off its own minimum, or still the last one's. One k-point can split bonds that should be equal, by as much as 6% for a soft centre in a narrow gap, and so a splitting of that size doesn't show a real distortion. A guest's move off its site may be false too. Orbitals are Kohn–Sham ones at the supercell's one k-point, which misses the band edges, and count from that functional's own valence-band top with no correction for the cell's charge, so they aren't transition levels. The nearest atoms needn't all be bonded.", "host_band_edges_on_r²SCAN+rVV10's_structure_with_the_mean_potentials_aligned": {"r²SCAN+rVV10": {"valence_band_top_eV": 0.0, "conduction_band_bottom_eV": 0.13}, "HSE06": {"valence_band_top_eV": -0.16, "conduction_band_bottom_eV": 0.26}}, "host_static_permittivity_in_HSE06_principal_values": [14.7, 14.7, 14.7], "r²SCAN+rVV10": {"moments_and_shares": "within VASP's atomic spheres", "nearest_atoms_of_the_replaced_atom_Å": {"As": [2.63, 2.63, 2.64, 2.64]}, "by_charge": {"+2": {"no_atom_moved_in_this_functional": true, "nearest_atoms_Å": {"As": [2.73, 2.73, 2.74, 2.74]}, "guest_off_its_site_Å": 0.04, "largest_move_of_a_host_atom_Å": 0.13, "the_cell's_moment_μB": 0, "highest_filled_orbital": {"eV": -0.17, "percent_on_the_guest": 0}, "lowest_empty_orbital": {"eV": 0.23, "percent_on_the_guest": 16}}, "+1": {"no_atom_moved_in_this_functional": true, "nearest_atoms_Å": {"As": [2.76, 2.76, 2.77, 2.77]}, "guest_off_its_site_Å": 0.02, "largest_move_of_a_host_atom_Å": 0.15, "the_cell's_moment_μB": 1, "moment_on_the_guest_μB": 0.0, "highest_filled_orbital": {"eV": 0.14, "percent_on_the_guest": 16}, "lowest_empty_orbital": {"eV": 0.51, "percent_on_the_guest": 16}}}}, "HSE06": {"moments_and_shares": "Hirshfeld's and Voronoi's, in our DFT code", "nearest_atoms_of_the_replaced_atom_Å": {"As": [2.63, 2.63, 2.64, 2.64]}, "by_charge": {"+2": {"nearest_atoms_Å": {"As": [2.72, 2.72, 2.73, 2.73]}, "guest_off_its_site_Å": 0.04, "largest_move_of_a_host_atom_Å": 0.12, "the_cell's_moment_μB": 0, "highest_filled_orbital": {"eV": -0.24, "percent_on_the_guest": 0}, "lowest_empty_orbital": {"eV": 0.66, "percent_on_the_guest": 11}}, "+1": {"no_atom_moved_in_this_functional": true, "nearest_atoms_Å": {"As": [2.76, 2.76, 2.77, 2.77]}, "guest_off_its_site_Å": 0.02, "largest_move_of_a_host_atom_Å": 0.15, "the_cell's_moment_μB": 1, "moment_on_the_guest_μB": 0.05, "highest_filled_orbital": {"eV": 0.23, "percent_on_the_guest": 11}, "lowest_empty_orbital": {"eV": 0.89, "percent_on_the_guest": 11}}}}, "DD-RSH-CAM": {"moments_and_shares": "Hirshfeld's and Voronoi's, in our DFT code", "nearest_atoms_of_the_replaced_atom_Å": {"As": [2.63, 2.63, 2.64, 2.64]}, "by_charge": {"+2": {"nearest_atoms_Å": {"As": [2.71, 2.71, 2.73, 2.73]}, "guest_off_its_site_Å": 0.04, "largest_move_of_a_host_atom_Å": 0.12, "the_cell's_moment_μB": 0, "highest_filled_orbital": {"eV": -0.23, "percent_on_the_guest": 0}, "lowest_empty_orbital": {"eV": 0.73, "percent_on_the_guest": 11}}, "+1": {"no_atom_moved_in_this_functional": true, "nearest_atoms_Å": {"As": [2.76, 2.76, 2.77, 2.77]}, "guest_off_its_site_Å": 0.02, "largest_move_of_a_host_atom_Å": 0.15, "the_cell's_moment_μB": 1, "moment_on_the_guest_μB": 0.06, "highest_filled_orbital": {"eV": 0.25, "percent_on_the_guest": 11}, "lowest_empty_orbital": {"eV": 0.95, "percent_on_the_guest": 11}}}}}, "structure": {"host": {"relaxed_in": "r²SCAN+rVV10", "relaxed_by": "our DFT code", "cell": {"a": 6.082}, "sites": [["In", "4a", 0, 0, 0], ["As", "4c", 0.25, 0.25, 0.25]], "starting_structure": "a measured one from the Crystallography Open Database"}, "defect_in_r²SCAN+rVV10": {"supercell_vectors_Å": [[9.123, 0.0, -9.123], [0.0, 9.123, -9.123], [9.123, 9.123, 0.0]], "the_16_nearest_atoms_from_the_guest_by_charge_Å": {"+2": [["As", -1.56, -1.61, 1.55], ["As", 1.55, -1.61, -1.57], ["As", 1.59, 1.55, 1.6], ["As", -1.6, 1.54, -1.61], ["In", 3.08, 3.05, -0.05], ["In", -0.06, 3.05, 3.08], ["In", 0.05, 3.04, -3.08], ["In", -3.08, 3.04, 0.04], ["In", 3.07, 0.01, -3.08], ["In", -3.07, 0.01, 3.07], ["In", 3.08, -0.11, 3.08], ["In", 3.06, -3.11, 0.06], ["In", -3.08, -0.12, -3.09], ["In", 0.06, -3.11, 3.07], ["In", -3.07, -3.11, -0.07], ["In", -0.07, -3.11, -3.07]], "+1": [["As", 1.58, 1.61, 1.58], ["As", -1.58, 1.63, -1.58], ["As", -1.61, -1.57, 1.62], ["As", 1.63, -1.57, -1.61], ["In", -3.05, -0.02, -3.05], ["In", -3.06, -3.05, -0.02], ["In", -0.02, -3.05, -3.06], ["In", 0.03, -3.05, 3.07], ["In", 3.07, -3.05, 0.03], ["In", 3.06, -0.02, 3.07], ["In", 0.05, 3.09, -3.07], ["In", -0.04, 3.09, 3.08], ["In", -3.07, 3.1, 0.05], ["In", 3.08, 3.09, -0.03], ["In", 3.09, 0.05, -3.08], ["In", -3.08, 0.05, 3.09]]}}}, "notes": {"on all the methods": ["Charges from +2 to 0 were calculated, in a supercell of 54 atoms whose images lie 12.9 Å apart. There, at one mean-value k-point, away from Γ, VASP relaxed 22 defect structures with PBEsol, and then, with r²SCAN+rVV10, the best at each charge that the defect held. A relaxation stops, often at its first step in the second functional, once it is predicted to gain under 4 meV more in the first or 8 meV in the second (16 after its first step), and that gain is counted. One that runs out of steps may have up to 50 meV left. The size correction (after Kumagai and Oba) uses a static permittivity of 14.7, from our DFT code's perturbation theory with HSE06. Of the structures in PBEsol, 12 began from random distortions, at charges of +2, +1 and 0. Where PBEsol left other forms near the best there, the lowest few were relaxed in r²SCAN+rVV10 too. That stage found no clearly lower state that is counted.", "Spin–orbit coupling is left out, and could move a level in the 6p shell of Bi by half an eV or more, though hardly one in its 6s shell. That near the valence-band top, and at so high a charge, (+2/+1) may not lie in the gap at all, given the error of the correction for the cell's size. No sure result came of the search for a distortion that traps an electron at a charge of +2, so a lower state at a charge of +1 may have been missed.", "Only the nearest neighbours are listed, so longer bonds may be left out.", "Every value leaves out spin–orbit coupling, which in r²SCAN+rVV10 narrows the host's gap by 0.11 eV (80%).", "The host was relaxed with its symmetry kept. On a coarser k-mesh that both codes took, VASP's gap with the supercell's PAW files differs from our DFT code's in HSE06 by −0.006 eV (−1.5%), and in DD-RSH-CAM by −0.042 eV (−7.8%). The conduction-band bottom is set by our DFT code's gap, so depths below it from VASP's cells would change by as much against VASP's own.", "DD-RSH-CAM's share of exact exchange comes from the electronic permittivity in HSE06, since r²SCAN nearly closes the gap, and wasn't made self-consistent. Fitted to the screening in the random-phase approximation on r²SCAN's bands, its inverse range is 1.17 Å⁻¹.", "Spin–orbit coupling closes the host's gap in r²SCAN, or nearly does, and may invert its bands, so that gap's change may understate how far the edges move.", "The search can still miss a lower structure. In 91 settled defects of a random sample, twelve further random starting structures at each charge that they held lowered the least energy at some Fermi level by over 0.1 eV in 11, in r²SCAN's first supercell. The median of those falls was 0.4 eV (17% of the gap), and the largest 1.9 eV. Counting unstable charges too, 27 of 424 states fell by over 0.1 eV. This record's values include no such further random structures.", "To scale any error here, 0.1 eV is 23% of this crystal's gap in HSE06. The tests and other runs of ours that the methods' notes cite mostly used earlier builds of the programs."], "on r²SCAN+rVV10": ["Aligned by the mean electrostatic potential, HSE06's valence-band top lies 0.16 eV below r²SCAN+rVV10's, and its conduction-band bottom 0.14 eV above r²SCAN+rVV10's, whose gap is 0.13 eV with the supercell's settings. Unless it is said below, a deep level stays put while those edges move, so its depth changes by that edge's shift.", "With r²SCAN+rVV10, VASP also relaxed the states that are stable or nearly so in a larger supercell, of 128 atoms whose images lie 17.2 Å apart, and corrected them likewise. That changed their energies by −0.01 eV at +2, +0.01 eV at +1 and +0.05 eV at 0. In that cell they and the perfect crystal were last relaxed with four k-points in place of one, which by itself changed their energies by up to 0.03 eV. The results include those changes, while the structures are the first cell's. Any other charge takes the change of the nearest one that was repeated. Counting from the valence-band top, the first cell alone gave (+2/+1) at 0.04 eV; (+1/0) not settled.", "The level (+1/0) isn't given: a further electron may well be held like the one before it, but this method can't show how deeply. It isn't known whether the defect can turn negative.", "At a charge of +2, it has 4 As at 2.73 Å, where In had 4 As at 2.63 Å. At a charge of +1, with one unpaired electron and 76% of the atoms' spin on four As, it has 4 As at 2.77 Å, where In had 4 As at 2.63 Å.", "These further numbers aren't settled. By r²SCAN+rVV10's own states, at +2, +1 and 0, (+1/0) lies 0.11 eV inside the conduction band. At a charge of +1 the search for a trapped electron found one that is bound by 0.41 eV, but only 16% of it lies on its leading atom.", "These numbers aren't settled, and are only for information. With the Fermi level at the valence-band top, the formation energy came out at 1.08 eV or less at a charge of 0. A bound isn't a run's energy, but that of the next charge with a weakly bound carrier added.", "The level (+2/+1) lies inside r²SCAN's own valence band, and would leave the gap if it moved with that edge to HSE06's.", "The chemical potentials rest on energies at 0 K in r²SCAN+rVV10, by our DFT code, of the elements, the host and any competing phases, each relaxed within its symmetry and searched for lower magnetic states in small cells. Those phases were picked from lists of known and predicted crystals by earlier calculations and learned potentials' estimates, so one may have been missed. Unmeasured cells that seem to be only the host with a little of the guest weren't counted.", "The formation energy depends only on the difference between the two chemical potentials, and other pairs may give the same.", "The potentials depend on a compound of which our lists have no measured structure. If it isn't really so stable, the defect would usually cost less."], "on HSE06": ["Our DFT code then relaxed the perfect cell and three of the defect's structures in HSE06, on the same lattice but without dispersion forces. The perfect cell's atoms hardly moved. The valence-band top is the perfect cell's highest level, moved by HSE06's step from its k-point to the true top, and the gap of 0.4 eV is HSE06's by our DFT code.", "At each structure's end our DFT code searched for a lower electronic state, with the net spin free. The atoms were held in that search, so it can miss a state that is lower only once they have moved. For the states that count it found none more than 0.03 eV lower.", "With r²SCAN+rVV10, VASP also relaxed the states that are stable or nearly so in a larger supercell, of 128 atoms whose images lie 17.2 Å apart, and corrected them likewise. That changed their energies by −0.01 eV at +2, +0.01 eV at +1 and +0.05 eV at 0. In that cell they and the perfect crystal were last relaxed with four k-points in place of one, which by itself changed their energies by up to 0.03 eV. HSE06 wasn't run in that cell, and its energies at those charges are given the same changes. Any other charge takes the change of the nearest one that was repeated.", "As the Fermi level rises through the gap, the defect's charge goes from +2 to +1, then 0. (+2/+1) lies 0.17 eV above the valence-band top and 0.26 eV below the conduction-band bottom. (+1/0) isn't settled: at a charge of 0, a further electron may well be held like the one before it, but this method can't show by how much. It isn't known whether the defect can turn negative.", "Counting from the valence-band top, the study from r²SCAN+rVV10's energies, in the same gap, has (+2/+1) at 0.06 eV; (+1/0) not settled.", "At a charge of +2, it has 4 As at 2.72 Å, where In had 4 As at 2.63 Å. At a charge of +1, with one unpaired electron and 64% of the atoms' spin on four As, it has 4 As at 2.77 Å, where In had 4 As at 2.63 Å.", "The defect's own relaxation in HSE06 gained 0.00 eV at +2, 0.00 eV at +1 and 0.00 eV at 0.", "At a charge of +2 the defect can capture an electron from the conduction-band bottom, which frees 0.26 eV. The atoms then move, by 2.1 amu^½ Å in mass-weighted distance, and give 0.15 eV to phonons, so the emission peaks at 0.11 eV. By the forces that set off that motion, the phonons' mean energy is 22 meV, and so the Huang–Rhys factor is 6.8. That makes the band 0.13 eV wide at half its height in the cold, and 0.21 eV at 300 K. The two states' parabolas cross 0.02 eV up, which is the classical barrier to capture without light. Any error in HSE06's gap passes into these energies. Stiff modes rule the phonons' mean energy, so the Huang–Rhys factor is a lower bound. By these energies so much of what the capture frees goes to phonons that it would hardly give light, so its peak and width are only for information. This hybrid's light, as it's calculated here, wasn't checked against measurement.", "These further numbers aren't settled. By HSE06's own states, at +2, +1 and 0, (+1/0) lies 0.17 eV inside the conduction band."], "on DD-RSH-CAM": ["Our DFT code then relaxed the perfect cell and three of the defect's structures in DD-RSH-CAM, on the same lattice but without dispersion forces. The perfect cell's atoms hardly moved. The valence-band top is the perfect cell's highest level, moved by DD-RSH-CAM's step from its k-point to the true top, and the gap of 0.5 eV is DD-RSH-CAM's by our DFT code. DD-RSH-CAM's share of exact exchange falls from 100% at short range to 8% at long range, which is the inverse of the crystal's electronic permittivity, and is half way between at 0.4 Å.", "At each structure's end our DFT code searched for a lower electronic state, with the net spin free. The atoms were held in that search, so it can miss a state that is lower only once they have moved. For the states that count it found none more than 0.03 eV lower.", "With r²SCAN+rVV10, VASP also relaxed the states that are stable or nearly so in a larger supercell, of 128 atoms whose images lie 17.2 Å apart, and corrected them likewise. That changed their energies by −0.01 eV at +2, +0.01 eV at +1 and +0.05 eV at 0. In that cell they and the perfect crystal were last relaxed with four k-points in place of one, which by itself changed their energies by up to 0.03 eV. DD-RSH-CAM wasn't run in that cell, and its energies at those charges are given the same changes. Any other charge takes the change of the nearest one that was repeated.", "As the Fermi level rises through the gap, the defect's charge goes from +2 to +1, then 0. (+2/+1) lies 0.21 eV above the valence-band top and 0.32 eV below the conduction-band bottom. (+1/0) isn't settled: at a charge of 0, a further electron may well be held like the one before it, but this method can't show by how much. It isn't known whether the defect can turn negative.", "Counting from the valence-band top, the study from r²SCAN+rVV10's energies, in HSE06's gap of 0.4 eV, has (+2/+1) at 0.06 eV; (+1/0) not settled. That puts (+2/+1) 0.37 eV below HSE06's conduction-band bottom.", "At a charge of +2, it has 4 As at 2.72 Å, where In had 4 As at 2.63 Å. At a charge of +1, with one unpaired electron and 63% of the atoms' spin on four As, it has 4 As at 2.77 Å, where In had 4 As at 2.63 Å.", "The defect's own relaxation in DD-RSH-CAM gained 0.00 eV at +2, 0.00 eV at +1 and 0.01 eV at 0.", "At a charge of +2 the defect can capture an electron from the conduction-band bottom, which frees 0.32 eV. The atoms then move, by 2.2 amu^½ Å in mass-weighted distance, and give 0.15 eV to phonons, so the emission peaks at 0.17 eV. Of that relaxation, 0.02 eV is the correction for the cell's size, mostly for the ions' polarisation beyond it. The motion and its forces are only those within the cell. By the forces that set off that motion, the phonons' mean energy is 22 meV, and so the Huang–Rhys factor is 6.9. That makes the band 0.14 eV wide at half its height in the cold, and 0.21 eV at 300 K. The two states' parabolas cross 0.05 eV up, which is the classical barrier to capture without light. Any error in DD-RSH-CAM's gap passes into these energies. Stiff modes rule the phonons' mean energy, so the Huang–Rhys factor is a lower bound. By these energies so much of what the capture frees goes to phonons that it would hardly give light, so its peak and width are only for information. This hybrid's light, as it's calculated here, wasn't checked against measurement.", "These further numbers aren't settled. By DD-RSH-CAM's own states, at +2, +1 and 0, (+1/0) lies 0.10 eV inside the conduction band."]}, "run_times": ["HSE06 single point, with a search for lower states, in our DFT code (54 atoms): 255 s on 8 vCPUs (AMD EPYC).", "HSE06 relaxation, with a search for lower states, in our DFT code (54 atoms): 146 s on 8 vCPUs (AMD EPYC).", "HSE06 band edges of the host in our DFT code (2 atoms): 5 s on 16 vCPUs (AMD EPYC).", "HSE06 relaxation, with a search for lower states, in our DFT code, 3 runs (54 atoms): 12 to 26 s each on one H200.", "DD-RSH-CAM single point, with a search for lower states, in our DFT code (54 atoms): 230 s on 8 vCPUs (AMD EPYC).", "DD-RSH-CAM relaxation, with a search for lower states, in our DFT code (54 atoms): 110 s on 8 vCPUs (AMD EPYC).", "DD-RSH-CAM band edges of the host in our DFT code (2 atoms): 8 s on 16 vCPUs (AMD EPYC).", "DD-RSH-CAM relaxation, with a search for lower states, in our DFT code, 3 runs (54 atoms): 20 to 21 s each on one H200.", "HSE06 single point, with a search for lower states, in our DFT code (54 atoms): 12 s on one H200.", "DD-RSH-CAM single point, with a search for lower states, in our DFT code (54 atoms): 15 s on one H200.", "HSE06 single point of a reference in our DFT code, 2 runs (1 to 2 atoms): 15 to 16 s each on 8 vCPUs (AMD EPYC).", "r²SCAN+rVV10 single point, with a search for lower states, in our DFT code, 3 runs (54 atoms): 44 to 127 s each on 8 vCPUs (AMD EPYC).", "r²SCAN+rVV10 single point of a reference in our DFT code, 2 runs (1 to 2 atoms): 3 to 4 s each on 8 vCPUs (AMD EPYC)."]}